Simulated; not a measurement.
{"formula": "ZrRhB4", "space_group": "Pbam", "property": "relaxed structure and formation energy", "method": {"name": "r²SCAN", "program": "dft", "known_error": "On alloys and other crystals with few anions or none in our tests, it missed measured formation enthalpies by 0.05 eV per atom and volumes by 1.5% on average. Its competing phases and elements may have used any of our builds. Put on one zero, their energies agreed within 0.13 meV per atom in nine of ten, but about one magnetic run in fifty ended in another state."}, "notes": ["A learned potential took the relaxation's first steps, and DFT finished it. No distortion of lower symmetry was looked for, except any that an order of spins or orbitals brings, so the crystal may be unstable against one.", "The hull is built from a list of measured and predicted phases of these elements, in the same method. Most of those were relaxed by a learned potential and then loosely by DFT, which in a few left the potential's cell as it was.", "In our tests the cohesive energies of 22 transition metals missed by 0.4 eV per atom on average, and a compound carries its elements' errors in proportion.", "The states at the Fermi level are averaged over about 0.1 eV.", "A label such as B1 counts that element's sites, in the structure's order.", "The formation energy is relative to ω-Zr (lower in r²SCAN than its usual form), fcc Rh and α-rhombohedral B.", "Our list of phases has no other structure of this formula, so none was compared."], "structure": {"cell": {"a": 5.875, "b": 11.418, "c": 3.413}, "sites": [["Zr", "4g", 0.13, 0.1505, 0], ["Rh", "4g", 0.1423, 0.4061, 0], ["B", "4h", 0.0259, 0.6943, 0.5], ["B", "4h", 0.1163, 0.548, 0.5], ["B", "4h", 0.1298, 0.9682, 0.5], ["B", "4h", 0.2029, 0.8116, 0.5]], "relaxed_in": "r²SCAN", "before_relaxation": {"source": "a calculated one from the Open Quantum Materials Database", "space_group": "Pbam", "cell": {"a": 5.891, "b": 11.441, "c": 3.433}, "sites": [["Zr", "4g", 0.1296, 0.1496, 0], ["Rh", "4g", 0.1412, 0.4054, 0], ["B", "4h", 0.027, 0.6942, 0.5], ["B", "4h", 0.1166, 0.5479, 0.5], ["B", "4h", 0.1297, 0.9679, 0.5], ["B", "4h", 0.2023, 0.8118, 0.5]]}}, "values": {"formation_energy_eV_per_atom": -0.617, "energy_above_hull_meV_per_atom": 60, "cohesive_energy_eV_per_atom": 6.6, "band_gap_eV": 0.0, "states_at_fermi_level_per_eV_per_atom": 0.3, "unenhanced_sommerfeld_coefficient_mJ_per_K2_per_mol_of_atoms": 0.7, "density_g_per_cm3": 6.89, "volume_Å3_per_atom": 9.54, "magnetic_order": "none", "dimensions_of_bonding": 3, "is_polar": false, "nearest_neighbours_Å": {"B–B": 1.69, "Rh–B": 2.21, "Zr–B": 2.55}, "neighbours": {"Zr": "14 B at 2.55 to 2.69 Å, 4 Rh at 2.92 to 3.09 Å and 2 Zr at 3.41 Å", "Rh": "10 B at 2.21 to 2.36 Å, 1 Rh at 2.72 Å and 4 Zr at 2.92 to 3.09 Å", "B1": "3 B (1 at 1.70, 1 at 1.75 and 1 at 1.90 Å), 2 Rh at 2.28 Å and 4 Zr (2 at 2.63 and 2 at 2.69 Å)", "B2": "3 B at 1.75 Å, 4 Rh (2 at 2.34 and 2 at 2.36 Å) and 2 Zr at 2.55 Å", "B3": "3 B (1 at 1.69, 1 at 1.75 and 1 at 1.84 Å), 2 Rh at 2.28 Å and 4 Zr (2 at 2.66 and 2 at 2.69 Å)", "B4": "3 B (1 at 1.70, 1 at 1.84 and 1 at 1.90 Å), 2 Rh at 2.21 Å and 4 Zr (2 at 2.63 and 2 at 2.69 Å)"}, "lowest_mixture_of_other_formulas": [{"formula": "ZrB2", "space_group": "P6/mmm", "share_of_atoms": 0.5, "formation_energy_eV_per_atom": -1.063, "structure_is_from": "the Materials Project"}, {"formula": "RhB", "space_group": "P6_3/mmc", "share_of_atoms": 0.333, "formation_energy_eV_per_atom": -0.435, "structure_is_from": "the Materials Project"}, {"formula": "B", "share_of_atoms": 0.167}], "energy_above_that_mixture_meV_per_atom": 60}, "notes_on_the_results": {"notes": ["No lower state came from starting with parallel or opposed spins."]}, "run_times": {"relaxation_and_ground_state": ["The learned potential PET-MAD, first guess at the structure, which DFT may not use (24 atoms): 15 s on 4 vCPUs (AMD EPYC).", "r²SCAN single point, 3 runs (24 atoms): from 19 s (162 k-points, light settings) to 37 s (48 k-points, spin-polarised) on 4 vCPUs (Intel Xeon), summing to 75 s.", "r²SCAN single point, 9 runs: from 7 s (24 atoms, 162 k-points, spin-polarised, light settings) to 26 s (48 atoms, 72 k-points, spin-polarised, light settings) on 16 vCPUs, summing to 2.1 min.", "r²SCAN relaxation (24 atoms, 180 k-points, 6 steps): 8 s on 16 vCPUs (AMD EPYC).", "r²SCAN single point with band energies (24 atoms, 216 k-points, bands at 176 k-points): 13 s on 16 vCPUs (AMD EPYC).", "Together these used 45 vCPU-minutes."]}}